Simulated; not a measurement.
{"formula": "La8PtP3Te4", "space_group": "R-3m", "property": "orbital make-up of the electronic states", "method": {"name": "r²SCAN+rVV10, with Löwdin's projections of the states", "program": "our DFT code", "known_error": "In our tests on 61 crystals, our DFT code and VASP agreed within 0.05 eV on a centre and 1 point on a share nine times in ten, but another choice of orbitals often changes a share by 10 to 60% of itself, and typically moves a centre by 0.1 eV, or by 0.3 for an early metal's d and 0.7 for a metal's p."}, "notes": ["Our DFT code projects the states on free atoms' orbitals, made orthogonal by Löwdin's method, and our own script averages over energy, so counts and shares are approximate.", "A shell's centre is the mean energy of the middle 80% of its filled states, over all its element's atoms, and its marks are the means around their 10% and 90% points. Its count includes its share of the bonds, so a formally empty shell has one too.", "Energies are from the Fermi level, and states are counted down to −12 eV, or −17 for La 5d, P 3p, Te 5s and Te 5p. A shell may have gaps between its marks, so its centre is a mean and needn't be a level. Weight in a distant band can pull a mark far out, and the centre too.", "Densities of states are of both spins, and are converged to about 5%, except beside narrow peaks and in dips. Those at the Fermi level are averaged over about 0.1 eV, so beside a steep edge they take in its tail.", "The rest of the states lies in shells that aren't named, such as most elements' outer s, or in no orbital, as between the atoms. Most metals' empty p shells aren't projected on, so their neighbours' counts and shares take in part of that weight.", "The d shell of La is wide enough to take in part of the neighbours' states, so its weight in the filled states and at the Fermi level can be too high.", "The f shell of La is empty in the free atom, so its count is mixed in from other states, and its weight in the filled states and at the Fermi level depends much on the projection.", "These states are calculated without spin–orbit coupling, which would split Pt 5d and Te 5p."], "caution": "The crystal's structure or ground state is in some doubt; see the notes after the results.", "structure": {"cell": {"a": 8.764, "c": 22.146}, "sites": [["La", "6c", 0, 0, 0.2607], ["La", "18h", 0.1675, 0.8325, 0.594], ["Pt", "3a", 0, 0, 0], ["P", "9e", 0.5, 0, 0], ["Te", "3b", 0, 0, 0.5], ["Te", "9d", 0.5, 0, 0.5]], "relaxed_in": "r²SCAN+rVV10", "starting_structure": "a calculated one from the Alexandria database"}, "values": {"filled_shells": {"La 5d": {"electrons_per_atom": 2.0, "centre_eV": null, "lower_mark_eV": null, "upper_mark_eV": -0.3}, "La 4f": {"electrons_per_atom": 0.2, "centre_eV": -2.37, "lower_mark_eV": -4.7, "upper_mark_eV": -0.3}, "Pt 5d": {"electrons_per_atom": 8.9, "centre_eV": -3.62, "lower_mark_eV": -4.0, "upper_mark_eV": -3.0}, "P 3p": {"electrons_per_atom": 3.8, "centre_eV": -2.55, "lower_mark_eV": -3.5, "upper_mark_eV": -2.1}, "Te 5s": {"electrons_per_atom": 1.6, "centre_eV": -11.75, "lower_mark_eV": -11.9, "upper_mark_eV": -11.5}, "Te 5p": {"electrons_per_atom": 4.4, "centre_eV": -3.44, "lower_mark_eV": -4.4, "upper_mark_eV": -2.3}}, "states_at_the_fermi_level_per_eV_per_atom": 0.43, "mean_states_per_eV_per_atom_in_ranges_from_the_fermi_level": {"−1.5 to 0 eV": 0.21, "−0.3 to 0 eV": 0.54, "0 to 0.3 eV": 0.51, "0 to 1.5 eV": 0.74}, "shares_at_the_fermi_level_percent": {"La 5d": 76, "La 4f": 8, "Te 5p": 3, "P 3p": 3, "Pt 5d": 1, "the rest": 9}, "states_at_the_fermi_level_per_eV_per_atom_of_its_element": {"La 5d": 0.66, "La 4f": 0.066, "Pt 5d": 0.087, "P 3p": 0.058, "Te 5s": 0.004, "Te 5p": 0.056}}, "ground_state": {"method": "r²SCAN+rVV10", "program": "our DFT code", "energy_above_hull_meV_per_atom": 32, "magnetic_order": "ferromagnetic", "kind_of_order_is_decided_in_this_method": false}, "notes_on_the_results": {"notes": ["Part of La 5d lies far down, among the s bands, which pull its lower mark down to −7.5 eV, and can pull its centre too, which comes out at −2.77 eV, so neither is given as a value.", "Within 1.5 eV of the Fermi level the density of states, per eV and atom and averaged over about 0.1 eV, is highest (1.53) at the upper end of that range. Unaveraged, it is under 0.002, as in a gap or a very light band, from about −1.73 to −0.68 eV.", "The remaining notes are on the crystal's structure and ground state.", "The magnetic order is undecided, since a rougher run with opposed spins, which are slight within the atomic spheres, ended near or below parallel spins and wasn't followed up. DFT often gives a metal weak moments that the real one lacks, so this one's may not be real."]}, "run_times": {"this_property": ["Our DFT code, r²SCAN+rVV10 single point with density of states, 2 runs (16 atoms, 9×9×9 k-mesh for the density of states, spin-polarised): 1.7 min (5×5×5 k-mesh) and 3.6 min (8×8×8 k-mesh) on 16 vCPUs (AMD EPYC)."]}}